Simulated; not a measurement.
{"formula": "TiTa2Se6", "space_group": "C2/m", "property": "orbital make-up of the electronic states", "method": {"name": "r²SCAN+rVV10, with Löwdin's projections of the states", "program": "our DFT code", "known_error": "In our tests on 61 crystals, our DFT code and VASP agreed within 0.05 eV on a centre and 1 point on a share nine times in ten, but another choice of orbitals often changes a share by 10 to 60% of itself, and typically moves a centre by 0.1 eV, or by 0.3 for an early metal's d and 0.7 for a metal's p."}, "notes": ["Our DFT code projects the states on free atoms' orbitals, made orthogonal by Löwdin's method, and our own script averages over energy, so counts and shares are approximate.", "A shell's centre is the mean energy of the middle 80% of its filled states, over all its element's atoms, and its marks are the means around their 10% and 90% points. Its count includes its share of the bonds, so a formally empty shell has one too.", "Energies are from the Fermi level, and states are counted down to −17 eV. A shell may have gaps between its marks, so its centre is a mean and needn't be a level. Weight in a distant band can pull a mark far out, and the centre too.", "Densities of states are of both spins, and are converged to about 5%, except beside narrow peaks and in dips. Those at the Fermi level are averaged over about 0.1 eV, so beside a steep edge they take in its tail.", "The rest of the states lies in shells that aren't named, such as most elements' outer s, or in no orbital, as between the atoms. Most metals' empty p shells aren't projected on, so their neighbours' counts and shares take in part of that weight.", "These states are calculated without spin–orbit coupling, which would split Se 4p and Ta 5d."], "structure": {"cell": {"a": 16.312, "b": 3.503, "c": 7.545, "beta": 109.13}, "sites": [["Ti", "2a", 0, 0, 0], ["Ta", "4i", 0.3347, 0, 0.6671], ["Se", "4i", 0.1656, 0, 0.0813], ["Se", "4i", 0.1665, 0, 0.5873], ["Se", "4i", 0.5001, 0, 0.7528]], "relaxed_in": "r²SCAN+rVV10", "starting_structure": "a calculated one from the Alexandria database"}, "values": {"filled_shells": {"Ti 3d": {"electrons_per_atom": 2.8, "centre_eV": -2.96, "lower_mark_eV": null, "upper_mark_eV": -0.4}, "Ta 5d": {"electrons_per_atom": 3.8, "centre_eV": null, "lower_mark_eV": null, "upper_mark_eV": -0.6}, "Se 4p": {"electrons_per_atom": 4.4, "centre_eV": -3.57, "lower_mark_eV": -5.5, "upper_mark_eV": -1.7}}, "states_at_the_fermi_level_per_eV_per_atom": 0.45, "mean_states_per_eV_per_atom_in_ranges_from_the_fermi_level": {"−1.5 to 0 eV": 0.26, "−0.3 to 0 eV": 0.39, "0 to 0.3 eV": 0.56, "0 to 1.5 eV": 0.66}, "shares_at_the_fermi_level_percent": {"Ta 5d": 49, "Ti 3d": 24, "Se 4p": 23, "the rest": 4}, "states_at_the_fermi_level_per_eV_per_atom_of_its_element": {"Ti 3d": 0.96, "Ta 5d": 0.98, "Se 4p": 0.15}}, "ground_state": {"method": "r²SCAN+rVV10", "program": "our DFT code", "energy_above_hull_meV_per_atom": 19, "magnetic_order": "none"}, "notes_on_the_results": {"notes": ["Part of Ta 5d lies far down, among the s bands, which pull its lower mark down to −9.5 eV, and can pull its centre too, which comes out at −3.71 eV, so neither is given as a value.", "Part of Ti 3d lies far down, among the s bands, which pull its lower mark down to −7.2 eV, so that isn't given as a value.", "Within 1.5 eV of the Fermi level the density of states, per eV and atom and averaged over about 0.1 eV, is highest (1.10) at +1.45 eV. Within 1.5 eV of the Fermi level it is lowest (0.13) at −0.95 eV."]}, "run_times": {"this_property": ["Our DFT code, r²SCAN+rVV10 single point with density of states (9 atoms, 500 k-points, 3,249-point k-mesh for the density of states): 73 s on 16 vCPUs (AMD EPYC)."]}}